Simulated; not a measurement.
{"formula": "LaIr2GeP", "space_group": "P4/nmm", "property": "orbital make-up of the electronic states", "method": {"name": "r²SCAN, with Löwdin's projections of the states", "program": "our DFT code", "known_error": "In our tests on 61 crystals, our DFT code and VASP agreed within 0.05 eV on a centre and 1 point on a share nine times in ten, but another choice of orbitals often changes a share by 10 to 60% of itself, and typically moves a centre by 0.1 eV, or by 0.3 for an early metal's d and 0.7 for a metal's p."}, "notes": ["Our DFT code projects the states on free atoms' orbitals, made orthogonal by Löwdin's method, and our own script averages over energy, so counts and shares are approximate.", "A shell's centre is the mean energy of the middle 80% of its filled states, over all its element's atoms, and its marks are the means around their 10% and 90% points. Its count includes its share of the bonds, so a formally empty shell has one too.", "Energies are from the Fermi level, and states are counted down to −12 eV, or −17 for La 5d, Ge 4s, Ge 4p and P 3p. A shell may have gaps between its marks, so its centre is a mean and needn't be a level. Weight in a distant band can pull a mark far out, and the centre too.", "Densities of states are of both spins, and are converged to about 5%, except beside narrow peaks and in dips. Those at the Fermi level are averaged over about 0.1 eV, so beside a steep edge they take in its tail.", "The rest of the states lies in shells that aren't named, such as most elements' outer s, or in no orbital, as between the atoms. Most metals' empty p shells aren't projected on, so their neighbours' counts and shares take in part of that weight.", "The d shell of La is wide enough to take in part of the neighbours' states, so its weight in the filled states and at the Fermi level can be too high.", "The f shell of La is empty in the free atom, so its count is mixed in from other states, and its weight in the filled states and at the Fermi level depends much on the projection.", "These states are calculated without spin–orbit coupling, which would split Ir 5d."], "values": {"filled_shells": {"La 5d": {"electrons_per_atom": 2.3, "centre_eV": -3.2, "lower_mark_eV": null, "upper_mark_eV": -0.5}, "La 4f": {"electrons_per_atom": 0.2, "centre_eV": -2.23, "lower_mark_eV": -5.5, "upper_mark_eV": -0.3}, "Ir 5d": {"electrons_per_atom": 7.9, "centre_eV": -3.39, "lower_mark_eV": -6.0, "upper_mark_eV": -1.4}, "Ge 4s": {"electrons_per_atom": 1.3, "centre_eV": -9.35, "lower_mark_eV": -11.4, "upper_mark_eV": -3.6}, "Ge 4p": {"electrons_per_atom": 2.7, "centre_eV": -4.0, "lower_mark_eV": -8.4, "upper_mark_eV": -0.7}, "P 3p": {"electrons_per_atom": 3.4, "centre_eV": -5.45, "lower_mark_eV": -7.2, "upper_mark_eV": -1.7}}, "states_at_the_fermi_level_per_eV_per_atom": 0.42, "mean_states_per_eV_per_atom_in_ranges_from_the_fermi_level": {"−1.5 to 0 eV": 0.51, "−0.3 to 0 eV": 0.39, "0 to 0.3 eV": 0.55, "0 to 1.5 eV": 0.43}, "shares_at_the_fermi_level_percent": {"Ir 5d": 34, "La 5d": 26, "P 3p": 12, "Ge 4p": 11, "La 4f": 4, "Ge 4s": 3, "the rest": 9}, "states_at_the_fermi_level_per_eV_per_atom_of_its_element": {"La 5d": 0.56, "La 4f": 0.085, "Ir 5d": 0.36, "Ge 4s": 0.066, "Ge 4p": 0.23, "P 3p": 0.26}}, "structure": {"origin_choice": 2, "cell": {"a": 4.175, "c": 10.124}, "sites": [["La", "2c", 0.25, 0.25, 0.2509], ["Ir", "2a", 0.75, 0.25, 0], ["Ir", "2c", 0.25, 0.25, 0.639], ["Ge", "2b", 0.75, 0.25, 0.5], ["P", "2c", 0.25, 0.25, 0.8677]], "relaxed_in": "r²SCAN", "starting_structure": "a calculated one from the Open Quantum Materials Database"}, "ground_state": {"method": "r²SCAN", "program": "our DFT code", "energy_above_hull_meV_per_atom": 35, "magnetic_order": "none"}, "notes_on_the_results": {"notes": ["Part of La 5d lies far down, among the s bands, which pull its lower mark down to −9.2 eV, so that isn't given as a value.", "Within 1.5 eV of the Fermi level the density of states, per eV and atom and averaged over about 0.1 eV, is highest (0.69) at +0.45 eV. Within 1.5 eV of the Fermi level it is lowest (0.28) at +1.25 eV."]}, "run_times": {"this_property": ["Our DFT code, r²SCAN single point with density of states (10 atoms, 324 k-points, 1,792-point k-mesh for the density of states): 18 s on 16 vCPUs (AMD EPYC)."]}}